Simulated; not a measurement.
{"formula": "ZnAlON", "space_group": "Pmc2_1", "property": "relaxed structure and formation energy", "method": {"name": "r²SCAN", "program": "dft", "known_error": "On compounds other than oxides and halides in our tests, it missed measured formation enthalpies by 0.06 eV per atom and volumes by 1.6% on average. Its competing phases and elements may have used one too. Put on one zero, their energies agreed within 0.13 meV per atom in nine of ten, but about one magnetic run in fifty ended in another state."}, "notes": ["A learned potential took the relaxation's first steps, and DFT finished it. No distortion of lower symmetry was looked for, except any that an order of spins or orbitals brings, so the crystal may be unstable against one.", "The hull is built from a list of measured and predicted phases of these elements, in the same method. Most of those were relaxed by a learned potential and then loosely by DFT, which in a few left the potential's cell as it was.", "The formation energy is relative to hcp Zn, fcc Al, O₂ molecules and N₂ molecules.", "The gap of an oxide of Zn, Cd, In or tetravalent Sn in r²SCAN is often half the real one."], "structure": {"cell": {"a": 3.161, "b": 5.446, "c": 5.157}, "sites": [["Zn", "2a", 0, 0.1806, 0], ["Al", "2b", 0.5, 0.3437, 0.4848], ["O", "2a", 0, 0.1888, 0.5871], ["N", "2b", 0.5, 0.347, 0.1282]], "relaxed_in": "r²SCAN", "before_relaxation": {"source": "a calculated one from the Open Quantum Materials Database", "space_group": "Pmc2_1", "cell": {"a": 3.166, "b": 5.458, "c": 5.167}, "sites": [["Zn", "2a", 0, 0.1804, 0], ["Al", "2b", 0.5, 0.3445, 0.4868], ["O", "2a", 0, 0.1897, 0.5894], ["N", "2b", 0.5, 0.3468, 0.1308]]}}, "values": {"formation_energy_eV_per_atom": -1.636, "energy_above_hull_meV_per_atom": 59, "cohesive_energy_eV_per_atom": 4.81, "band_gap_eV": 1.59, "gap_is_direct": true, "least_direct_gap_eV": 1.59, "density_g_per_cm3": 4.58, "volume_Å3_per_atom": 11.1, "magnetic_order": "none", "dimensions_of_bonding": 3, "is_polar": true, "nearest_neighbours_Å": {"Al–N": 1.84, "Al–O": 1.87, "Zn–N": 1.94}, "neighbours": {"Zn": "2 N at 1.94 Å and 2 O at 2.06 and 2.13 Å [ZnN₂O₂ tetrahedron, angles 104 to 112°]", "Al": "2 N at 1.84 Å and 2 O at 1.87 Å [AlN₂O₂ tetrahedron, angles 107 to 116°]", "O": "2 Al at 1.87 Å (116° apart) and 2 Zn at 2.06 and 2.13 Å", "N": "2 Al at 1.84 Å and 2 Zn at 1.94 Å"}, "shortest_distances_of_other_pairs_Å": {"Zn–Al": 3.04, "Al–Al": 3.09, "Zn–Zn": 3.16}, "lowest_mixture_of_other_formulas": [{"formula": "ZnAl2O4", "space_group": "Fd-3m", "share_of_atoms": 0.438, "formation_energy_eV_per_atom": -2.897, "structure_is_from": "the Materials Project"}, {"formula": "Zn3N2", "space_group": "Ia-3", "share_of_atoms": 0.312, "formation_energy_eV_per_atom": -0.029, "structure_is_from": "the Materials Project"}, {"formula": "AlN", "space_group": "P6_3mc", "share_of_atoms": 0.25, "formation_energy_eV_per_atom": -1.631, "structure_is_from": "the Materials Project"}], "energy_above_that_mixture_meV_per_atom": 49}, "notes_on_the_results": {"notes": ["Through its 2 O and 2 N, Zn shares corners with 4 Zn (Zn–N/O–Zn 101 to 109°) and 8 Al. Through its 2 O and 2 N, Al shares corners with 8 Zn and 4 Al (Al–N/O–Al 114 to 116°).", "The crystal lies 59 meV per atom above another structure of this formula, one from OQMD in space group Pmc2_1 too but with its atoms arranged differently. That structure has a formation energy of −1.695 eV per atom and 11.0 Å³ per atom, and is listed with 8 atoms in its primitive cell. On its own mesh of k-points, that structure's gap is 2.5 eV in r²SCAN.", "No moments survive from a start with parallel spins.", "The band gap is direct, at Γ."]}, "run_times": {"relaxation_and_ground_state": ["The learned potential PET-MAD, first guess at the structure, which DFT may not use (8 atoms): 14 s on 4 vCPUs (Intel Xeon).", "r²SCAN single point, 2 runs (8 atoms): 10 s (90 k-points, spin-polarised) and 12 s (400 k-points) on 4 vCPUs (AMD EPYC).", "r²SCAN relaxation (8 atoms, 90 k-points, 5 steps): 15 s on 4 vCPUs (AMD EPYC).", "r²SCAN single point with band energies, 2 runs (8 atoms, 90 k-points): 6 s (bands at 4 k-points) and 13 s (bands at 137 k-points) on 4 vCPUs (AMD EPYC).", "Together these used 4.7 vCPU-minutes."]}}